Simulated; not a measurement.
{"material": "amorphous Si₄₁Mg₃₁Al₂₈ oxide", "nominal_atomic_percent": {"Al": 10.98, "Mg": 12.16, "O": 60.78, "Si": 16.08}, "how_its_cells_were_made": "The learned potential PET-MAD-S 1.6 cooled 6 melts of about 100 atoms (starting temperature 3700 to 4200 K) at 80 to 92 K/ps, with its pressure corrected to DFT's, to 45% of their starting temperature, and then to 300 K in a few ps. VASP, in r²SCAN+rVV10 without spin, then relaxed each glass's atoms and volume at 0 K. Springs kept the hot anions from pairing. So fast a quench leaves more disorder than a real glass has, and the composition may really crystallise or unmix.", "cell": "Number 2 of 6. One cell's values scatter about the glass's.", "atoms_in_the_cell": {"Al": 12, "Mg": 12, "O": 62, "Si": 16}, "structure": {"method": "A learned potential's quench, last relaxed in r²SCAN+rVV10 by our DFT code.", "cubic_cell_side_angstrom": 10.947, "positions_angstrom": {"Al": [[0.91, 3.26, 5.1], [2.54, 1.38, 6.22], [9.55, 0.17, 2.0], [9.51, 7.04, 8.44], [1.62, 3.23, 10.85], [4.99, 4.67, 8.31], [8.98, 7.45, 0.81], [1.79, 7.59, 8.15], [7.29, 0.68, 10.91], [7.09, 6.39, 9.69], [6.7, 3.72, 10.77], [7.87, 2.28, 8.35]], "Mg": [[6.05, 0.41, 3.17], [8.95, 6.57, 4.23], [0.42, 0.11, 4.08], [5.14, 5.5, 1.73], [6.53, 2.89, 2.36], [5.96, 5.38, 4.7], [1.3, 6.26, 5.56], [6.69, 2.08, 5.77], [10.29, 0.92, 9.98], [8.38, 10.18, 5.17], [10.32, 2.02, 6.77], [4.31, 1.76, 0.98]], "O": [[10.33, 8.47, 0.78], [9.07, 6.14, 2.11], [0.39, 10.7, 2.06], [2.8, 2.77, 5.04], [1.06, 4.12, 9.49], [10.61, 7.1, 5.04], [6.91, 5.86, 0.57], [2.15, 6.4, 2.38], [0.67, 1.75, 0.24], [1.84, 5.9, 7.48], [2.37, 1.48, 7.94], [3.4, 8.61, 2.72], [3.92, 5.55, 9.33], [7.24, 2.23, 9.99], [5.32, 3.61, 0.9], [5.84, 9.33, 2.93], [6.28, 10.93, 5.12], [8.19, 10.45, 2.98], [1.69, 3.95, 1.51], [7.75, 3.59, 7.15], [7.87, 6.32, 7.97], [3.73, 0.25, 5.74], [8.75, 7.02, 10.08], [5.74, 7.47, 9.6], [0.89, 1.38, 5.51], [4.03, 6.94, 0.61], [10.34, 5.57, 8.05], [8.86, 1.15, 5.67], [8.98, 0.45, 0.41], [6.77, 4.88, 2.92], [10.39, 9.75, 5.14], [8.07, 3.69, 1.07], [5.37, 3.46, 5.02], [6.48, 4.69, 9.34], [3.69, 4.38, 3.16], [0.42, 7.9, 9.3], [4.59, 8.81, 5.14], [6.26, 1.04, 1.32], [7.82, 5.55, 5.4], [3.16, 8.02, 9.09], [5.41, 9.9, 7.4], [6.69, 1.2, 7.58], [5.09, 6.76, 3.5], [3.16, 2.53, 10.34], [9.52, 1.74, 8.47], [4.61, 0.75, 9.21], [1.3, 8.27, 6.58], [9.97, 1.35, 3.23], [4.4, 3.09, 8.01], [6.87, 10.5, 9.65], [7.55, 2.28, 3.87], [7.94, 8.27, 4.2], [2.84, 0.46, 1.22], [10.07, 3.28, 4.85], [1.32, 4.76, 4.16], [0.74, 3.65, 6.84], [4.65, 1.91, 3.11], [5.75, 5.36, 6.86], [9.62, 8.34, 7.23], [1.91, 8.37, 0.58], [0.75, 10.35, 10.46], [7.68, 8.38, 1.41]], "Si": [[4.73, 8.31, 3.61], [4.22, 7.05, 9.82], [7.4, 5.19, 6.9], [1.34, 0.35, 0.83], [2.15, 4.83, 2.74], [5.91, 0.06, 8.49], [10.69, 8.42, 6.01], [5.0, 10.22, 5.87], [2.87, 7.61, 1.57], [7.46, 8.97, 2.85], [9.08, 2.1, 4.34], [0.77, 4.76, 8.06], [4.13, 3.06, 4.12], [7.83, 5.15, 1.73], [0.58, 8.72, 10.71], [3.6, 1.99, 8.86]]}}, "density": {"method": "The volume that VASP's r²SCAN+rVV10 gave after the learned potential's quench.", "known_error": "It was 4% from the measured density (root mean square) in 45 oxide glasses and dense films.", "g_per_cm3": 2.6}, "thermal_conductivity": {"method": "Calculated by the harmonic theory of Allen and Feldman, in r²SCAN+rVV10 without spin, by our plane-wave PAW DFT code. That relaxed the cell's atoms again at its volume, to 0.003 eV/Å, and found its force constants by perturbation theory, at 500 eV and Γ. They were interpolated to 4×4×4 wavevectors, with the long-ranged forces of the Born charges. A mode's diffusivity sums its couplings to the others by the heat flux, and we gave that sum's delta function a Gaussian's standard deviation of 1.4 meV, which is four spacings of the lower half of the modes. The modes have Bose–Einstein statistics, and the structure is frozen at every temperature. Anharmonicity, the long free paths of sound waves, any electrons' heat and a film's interfaces are left out.", "known_error": "It usually reads low, and it failed its check on films. For about 55 bulk oxide glasses at room temperature, it gave a median 0.8 of the measured value, and 0.65 to 1.1 for eight in ten. About a quarter of those were measured as diffusivities, which we multiplied by our own heat capacities. For 19 oxide and nitride films the median was 0.8 too, but that range was 0.5 to 1.6, and it predicted the changes between one laboratory's films no better than assuming none. In–Zn and In–Ga–Zn oxides read 0.45 to 0.75, and no oxide of Hf or Zr could be checked. Other temperatures are nearly unchecked, and the cold values can be much lower still, as Si₃N₄'s was at 100 K.", "at_300_k_w_per_m_k": 0.991, "along_x_y_and_z_at_300_k_w_per_m_k": [0.935, 0.873, 1.16], "by_temperature_w_per_m_k": {"100 K": 0.45, "150 K": 0.661, "200 K": 0.809, "250 K": 0.914, "300 K": 0.991, "400 K": 1.09, "500 K": 1.15, "600 K": 1.19}}, "dielectric_response": {"method": "Perturbation theory in r²SCAN+rVV10 by our DFT code, on a shifted 2×2×2 mesh, with the ions' part from the harmonic modes at Γ. One soft mode can dominate that part in a cell.", "known_error": "These weren't themselves checked against measurements. In 356 oxide cells both constants were a median 2% above those of a method in VASP, whose static constant erred by about 25% against measured oxides. That one was 1.6 to 1.8 times too high for five of nine films with much La or Zr, and only 0.4 to 0.6 of the four highest measured constants, those of Nb₂O₅, SrTa₂O₆, LaLuO₃ and a bismuth borate.", "electronic_dielectric_constant": 2.43, "static_dielectric_constant": 5.97, "mean_born_charges_e": {"Al": 2.65, "Mg": 2.0, "O": -1.67, "Si": 3.0}}, "run_times": ["r²SCAN+rVV10 relaxation, perturbation theory with a field and Allen–Feldman sums in our DFT code (102 atoms): 394 s on 16 vCPUs (AMD EPYC)."]}